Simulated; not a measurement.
{"step": "Ru(OH)* + H* → Ru* + H2O*", "face": "Ru(10-15)", "about": "Part of a network of reactions for the thermal atomic layer deposition of Ru on itself. The slab was cut from the crystal at rev-vdW-DF2's lattice (a = 2.711, c = 4.276 Å), and is 7.2 Å thick, with its lowest 50% of atoms held. It has narrow (0001) terraces, between steps of both close-packed sorts. In rev-vdW-DF2's tests of this slab with Cl, CO and an adatom, a finer k-mesh than the energies' moved an energy of adsorption by up to 0.01 eV (0.6%), a wider cell (where the site was the same) by 0.01 eV (0.6%), and more held layers by 0.13 eV (7.0%), where the percentages are of those energies' mean size.", "method": "Plane-wave PAW DFT in our DFT code. rev-vdW-DF2 made the structures and vibrations, from starts that learned potentials proposed, and r²SCAN+rVV10, optB88-vdW and RPBE are single points on those structures. optB88-vdW is close kin to rev-vdW-DF2, so their agreement shows little, and RPBE has no dispersion, so it binds large fragments too weakly. A star marks what is adsorbed. Each fragment is alone in its cell on a clean face, where a film that grows is crowded and rough. Energies are electronic, with no zero-point energy unless they say so. The slab is Ru80, with its lowest 40 atoms held, in a cell of 1.35 nm² by 22.5 Å, with a dipole correction. Its k-mesh is 2×2 shifted for structures and 3×3 for energies, which are extrapolated from a Gaussian smearing of 0.2 eV. Each energy had a search for lower electronic states. rev-vdW-DF2's also tested for a magnet, and the other methods have spin only where it found one. Wavenumbers are with the slab held still, so by the reduced mass the stretch of a bond to one of its atoms is too low, by up to about half where that atom is much the lighter. Reactants and products are each at their lowest found, and apart, from runs that aren't among those timed here. Atoms count as bonded within 1.22 times the sum of their covalent radii plus 0.1 Å, and hollows of different stacking aren't told apart.", "search": "The learned potential PET-MAD began 18 scans and 40 guesses with the bonds half made, and refined the lowest, which it also tried at 24 other places. Another learned potential climbed from 32 copies of the lowest tops. DFT tried 3 of the lowest paths, and a lower one may exist. Moves between sites and conformers are taken to be faster than the step. One calculator jumped between all these structures, which is the likely cause of any warning on its trajectory's energy.", "known_errors": ["Against 15 barriers of small molecules on Ru, Rh, Ir and NiAl, derived from measurements (three are those of functionals that match molecular beams, one of them RPBE), the mean absolute error was 0.41 eV (46% of the mean size) in rev-vdW-DF2, 0.50 (55%) in r²SCAN+rVV10, 0.35 (39%) in optB88-vdW and 0.16 (18%) in RPBE. On average rev-vdW-DF2 put the 7 from the gas 0.56 eV (77%) too low, the 5 splittings on the surface 0.29 eV (31%) too low and the 3 recombinations 0.28 eV (22%) too high. In rev-vdW-DF2, 29 differences between them of over 0.2 eV (0.87 on average) were 58% off, and 86% had the right sign. So rev-vdW-DF2 missed our pass mark (0.2 eV and 25%, with differences under 50% off and 85% right in sign). RPBE met it. Trends between faces are barely tested. No measured case had a halogen, a precursor or a large ligand, or was on Mo or a silicide.", "In all 26 whole reactions that were checked against tabulated enthalpies (of metal halides, carbonyls and RuO₄), all four methods put the way from the gaseous precursor to the film too far uphill, by a mean 1.6 to 1.9 eV a molecule (47% to 57% of the mean size). Their spread doesn't show this error, and how it's shared among the steps is unknown.", "A random 162 steps were searched again on PET-MAD alone, about three times as hard and from another seed. In rev-vdW-DF2 its top was over 0.1 eV lower (about 14% of a typical barrier) in 24, and that much higher in 11. Only 10 of the lower ones were converged saddles that lead to the products, and those were at most 0.5 eV lower.", "As a test of the program alone, VASP made r²SCAN+rVV10 single points on the same structures for 1099 steps of smaller fragments without spin. Its barriers differed from our DFT code's by a mean 0.004 eV (0.6% of their mean size), and by at most 0.03."], "outcome": "The top is a saddle that was converged on DFT's forces, with a negative curvature along its mode. DFT relaxations from its two sides gave the structures before and after it. Those could stop at 0.05 eV/Å, so either may be a shelf and no true minimum. It's the highest point of a path of several stages, not all of which DFT followed.", "top_above_the_reactants_eV": {"rev-vdW-DF2": 1.41, "r²SCAN+rVV10": 1.58, "optB88-vdW": 1.43, "RPBE": 1.22, "range": "0.36 eV, 26% of their mean size (0.17 eV without RPBE)"}, "reaction_energy_eV": {"rev-vdW-DF2": 0.75, "r²SCAN+rVV10": 0.86, "optB88-vdW": 0.74, "RPBE": 0.58, "range": "0.28 eV, 38% of their mean size (0.12 eV without RPBE)", "signs": "agree"}, "rates": {"about": "By transition-state theory, at kT/h over the highest in free energy of the top and the two sides, with no tunnelling, diffusion or count of equivalent paths. Where two fragments meet, a constant is per site, and is to be multiplied by both coverages. The adsorbate's atoms vibrate harmonically on a rigid slab, with imaginary modes and those under 50 cm⁻¹ raised to that, which understates the entropy of what is loosely bound.", "°C": [200, 300, 400], "forward": {"rev-vdW-DF2_zero_point_change_to_the_top_eV": -0.07, "rev-vdW-DF2_prefactor_over_the_top_at_300_°C_per_s": "2.0e+13", "log10_rate_constant_per_s": {"rev-vdW-DF2": [-1.1, 1.5, 3.3], "r²SCAN+rVV10": [-2.9, 0.0, 2.0], "optB88-vdW": [-1.3, 1.3, 3.1], "RPBE": [0.9, 3.1, 4.7], "range": [3.8, 3.1, 2.7], "range_without_RPBE": [1.8, 1.5, 1.3]}}, "backward": {"rev-vdW-DF2_zero_point_change_to_the_top_eV": -0.19, "rev-vdW-DF2_prefactor_over_the_top_at_300_°C_per_s": "1.0e+12", "log10_rate_constant_per_s": {"rev-vdW-DF2": [7.0, 7.9, 8.6], "r²SCAN+rVV10": [6.4, 7.4, 8.1], "optB88-vdW": [6.7, 7.6, 8.3], "RPBE": [7.2, 8.1, 8.7], "range": [0.8, 0.7, 0.6], "range_without_RPBE": [0.6, 0.5, 0.5]}}}, "in_rev-vdW-DF2": {"apart": {"Ru(OH)*": "Ru to 5 Ru; O to 2 Ru", "H*": "H to 2 Ru", "Ru*": "Ru to 5 Ru", "H2O*": "O to 1 Ru"}, "along_the_path": {"before": {"eV_against_the_top_on_the_structures_mesh": -0.98, "parting_Ru1–O2_Å": 1.9, "forming_O2–H4_Å": 2.88, "bonded": "Ru to 5 Ru; H to 2 Ru"}, "top": {"eV_against_the_top_on_the_structures_mesh": 0.0, "parting_Ru1–O2_Å": 2.06, "forming_O2–H4_Å": 1.37, "bonded": "Ru to 5 Ru"}, "after": {"eV_against_the_top_on_the_structures_mesh": -0.69, "parting_Ru1–O2_Å": 2.23, "forming_O2–H4_Å": 0.98, "bonded": "Ru to 5 Ru"}}, "at_the_top": {"bonds_to_the_slab_Å": {"Ru1–Ru(s)": [2.48, 2.49, 2.54, 2.69, 2.69]}, "own_bonds_Å": {"Ru1–O2": 2.06, "O2–H3": 0.98}, "bader_charge_e": -0.09, "bader_charges_e": {"Ru1": 0.23, "O2": -1.0, "H3": 0.55, "H4": 0.14}, "work_function_eV": {"clean": 4.87, "with_it": 4.83}, "d_band_centre_of_the_bonded_atoms_when_clean_eV": -1.45, "largest_move_of_a_slab_atom_Å": 0.08, "wavenumbers_cm-1": "1247i 96 121 156 176 188 306 466 646 790 963 3592", "structure_Å": "Ru1 0.00 0.00 0.55; O2 0.88 0.14 2.40; H3 1.00 -0.74 2.82; H4 1.87 0.20 1.46; Ru(s) -0.13 1.44 -1.49; Ru(s) 0.18 -1.40 -1.49; Ru(s) -2.22 -0.22 -0.68; Ru(s) 2.10 1.56 -0.12; Ru(s) 2.38 -1.04 -0.12"}}, "run_times": ["a search for a fragment's poses with the learned potential PET-MAD (83 atoms): 165 s on 16 vCPUs (Intel Xeon).", "a search for a step's saddles with the learned potential PET-MAD (84 atoms): 3,821 s on 16 vCPUs (Intel Xeon).", "rev-vdW-DF2 search for a saddle and its ends in our DFT code, with the learned potential PET-MAD choosing the steps, 2 runs (84 atoms): 1,055 to 2,584 s each on 16 vCPUs (AMD EPYC, Intel Xeon).", "rev-vdW-DF2 relaxation of a slab in our DFT code (80 atoms): 45 s on 16 vCPUs (AMD EPYC).", "rev-vdW-DF2 single point on a slab in our DFT code, with a search for lower electronic states, 3 runs (80 to 84 atoms): 29 to 746 s each on 16 vCPUs (AMD EPYC, Intel Xeon).", "r²SCAN+rVV10 single point on a slab in our DFT code, with a search for lower electronic states, 2 runs (80 to 84 atoms): 156 to 193 s each on 16 vCPUs (AMD EPYC).", "optB88-vdW single point on a slab in our DFT code, with a search for lower electronic states, 2 runs (80 to 84 atoms): 54 to 119 s each on 16 vCPUs (AMD EPYC, Intel Xeon).", "RPBE single point on a slab in our DFT code, with a search for lower electronic states, 2 runs (80 to 84 atoms): 37 to 59 s each on 16 vCPUs (AMD EPYC).", "searches for saddles and their ends with a learned potential, and not DFT (84 atoms): 21 s on one shared H100.", "rev-vdW-DF2 force constants of an adsorbate by finite differences in our DFT code (84 atoms): 741 s on 16 vCPUs (Intel Xeon)."]}